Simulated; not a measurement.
{"formula": "Y3TaO7", "space_group": "C222_1", "property": "point defect", "of": {"defect": "F on O's site", "site": ["O", "8c", 0.1804, 0.3717, 0.5425]}, "method": {"name": "HSE06 supercell at one k-point, with the atoms held where r²SCAN left them after a search in PBEsol, and corrected for its size", "program": "VASP 6.6.1, with our DFT code for the band gap and the permittivities, and pydefect 0.10.1 for the correction", "known_error": "Twenty donors' levels were 0.13 eV from measured ones on average, but the eight deeper than 0.1 eV were 0.3 off and the worst 1.2."}, "notes": ["Charges from +1 to −1 were calculated, in a supercell of 66 atoms whose images lie 9.8 Å apart. There, at one mean-value k-point, away from Γ, VASP relaxed eleven defect structures with PBEsol, and then, with r²SCAN, the best at each charge that the defect held. A relaxation stops, often at its first step in the second functional, once it is predicted to gain under 4 meV more in the first or 8 meV in the second, and that gain is counted. One that runs out of steps may have up to 50 meV left. The size correction (after Kumagai and Oba) uses a static permittivity of 22 to 24 by axis. Of three sites it is on the one that is lowest at a charge of +1, by 0.02 and 0.95 eV in PBEsol. Its other charges were started only there, and on another site its levels may differ. Of the five sites that O has, only three were calculated.", "Only the nearest neighbours are listed, so longer bonds may be left out.", "In such a compound of Ta, HSE06's gap may be too wide as well as too narrow, and the levels' depths err with it.", "The remaining notes are on the crystal's structure and ground state.", "In a wide-gap oxide of Ti, V, Nb, Ta, Mo or W, the gap in r²SCAN is typically 0 to 15% below the measured edge of absorption, by our tests."], "caution": "Some of these results are doubtful; see the notes after them.", "structure": {"cell": {"a": 7.505, "b": 10.491, "c": 7.432}, "sites": [["Y", "4a", -0.0324, 0, 0], ["Y", "8c", 0.2328, 0.2675, 0.2579], ["Ta", "4a", 0.4982, 0, 0], ["O", "4b", 0, 0.1396, 0.25], ["O", "4b", 0, 0.433, 0.25], ["O", "4b", 0, 0.8712, 0.25], ["O", "8c", 0.1804, 0.3717, 0.5425], ["O", "8c", 0.2046, 0.3772, 0.9755]], "relaxed_in": "r²SCAN", "starting_structure": "a measured one from the Crystallography Open Database"}, "values": {"host_band_gap_eV": 5.15, "stable_charges": [1, -1], "transition_levels": [{"charges": "+1/-1", "above_valence_band_eV": 3.98, "below_conduction_band_eV": 1.17}]}, "ground_state": {"method": "r²SCAN", "program": "our DFT code", "energy_above_hull_meV_per_atom": 0, "magnetic_order": "none"}, "notes_on_the_results": {"notes": ["VASP then ran HSE06 on four of the defect's structures and on the perfect cell, with the atoms held. Those are the states that were stable in r²SCAN or might become so, and the hybrid hasn't tested any other charge. The valence-band top is the perfect cell's highest level, moved by r²SCAN's step from its k-point to the true top, and the gap of 5.1 eV is HSE06's by our DFT code. These values leave out spin–orbit coupling, which narrows the ground state's gap by 0.07 eV.", "As the Fermi level rises through the gap, the defect's charge goes from +1 to −1. (+1/−1) lies 3.98 eV above the valence-band top and 1.17 eV below the conduction-band bottom. It takes more than one electron at once (negative U), and there the charge 0 lies 0.19 eV higher.", "Counting from the valence-band top, the study from r²SCAN's energies, in the same gap, has (+1/0) at 3.91 eV; (0/−1) unsettled at 3.97 eV. That study's energy at a charge of 0 isn't plain r²SCAN's, whose self-interaction tends to spread a carrier. The trapped electron's energy is taken from its orbital, as calculated in the same structure without that carrier.", "At a charge of +1, it has 1 Ta at 2.15 Å, 2 Y at 2.31 to 2.50 Å and 1 O at 2.58 Å, where O had 1 Ta at 1.93 Å, 2 Y at 2.26 to 2.41 Å and 1 O at 2.64 Å. At a charge of −1, it has 1 Ta at 2.23 Å, 2 Y at 2.31 to 2.50 Å and 3 O at 2.47 to 2.73 Å, where O had 1 Ta at 1.93 Å, 2 Y at 2.26 to 2.41 Å and 3 O at 2.64 to 2.79 Å.", "With self-interaction taken out, the study in r²SCAN traps an electron 1.23 eV from the conduction-band bottom, at a charge of 0. Methods can differ by half an eV or more on such a carrier, even on one structure.", "Another form of this crystal is 1 meV per atom lower, so this one may be unstable to a distortion that this supercell can't hold."]}, "run_times": {"this_property": ["Our DFT code, r²SCAN single point (22 atoms, 36 k-points): 15 s on 4 vCPUs (AMD EPYC).", "Our DFT code, HSE06 single point with band energies (22 atoms, 3×3×3 k-mesh, bands at 4 k-points): 82 s on 16 vCPUs (AMD EPYC).", "Our DFT code, r²SCAN single point with band energies (22 atoms, 64 k-points, bands at 4 k-points): 20 s on 4 vCPUs (AMD EPYC).", "Our DFT code, r²SCAN DFPT Γ-point phonons, permittivity and Born charges with their ground state (22 atoms, 36 k-points, further k-points of its own for the field's response): 81 s on 16 vCPUs (AMD EPYC).", "pydefect, finite-size charge corrections, 16 runs: 2 to 3 s each on 4 vCPUs, summing to 39 s.", "Its runs, timed or not, include those on the perfect crystal, and the semilocal search for the defect's structures."]}}